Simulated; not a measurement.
{"formula": "Fe7C3", "space_group": "Pnma", "property": "relaxed structure and ground state", "method": {"name": "r²SCAN+D4", "program": "dft", "in_general": "The crystal is relaxed with density functional theory in a plane-wave PAW code, using r²SCAN+D4, with spin. That is r²SCAN, a meta-GGA functional, with the D4 correction for dispersion forces. DFT starts from a learned potential's guess (PET-MAD or PET-OMat) where that lies near the starting structure, and from the starting structure too where the guess goes far. A few collinear magnetic orders are tried wherever a moment survives, and the relaxation keeps the starting symmetry unless such an order lowers it. All this is at 0 K, for perfectly ordered crystals, without zero-point energy, spin–orbit coupling or a Hubbard U. D4 adds an attraction between pairs of atoms, whose strength goes by their elements, their numbers of neighbours and their estimated charges, and a term for triples. For many elements the pairs' strength can change abruptly with the number of neighbours, which put steps of up to 40 meV per atom in the energies of their measured crystals as we scaled the cells. Such steps turned up with Be, Na, Mg, K, Ca, Cr, Mn, Fe, Co, Ni, Rb, Sr, Tc, Ru, Pd, In, Sn, Cs, Ba, Eu, Re, Os, Tl and Pb, though seldom with some of them. Smaller ones, of up to about 7 meV per atom, also turned up with some of the other elements, most often Mo and W.", "caveats": ["In our tests, without D4, r²SCAN made most magnetic metals' net moments too large, a few by over half. A weak moment can be several times too large, and even a large one may not be real.", "r²SCAN puts the magnetic metals Cr, Fe and Co too low in energy beside many of their compounds, so one that has been made can seem unstable, most of all where that element is among its competing phases. In our tests, the formation energies of CoSb, Co₂P, Zr₂Co, HfCo₂, FeGe, FeSi and Cr₃Si lay about 0.1 to 0.2 eV per atom above measured ones, but those of Pt's alloys with Cr or Fe (CrPt₃, FePt, FePt₃ and Fe₃Pt) lay about as far below."]}, "notes": ["r²SCAN puts the magnetic metals Cr, Fe and Co too low in energy beside many of their compounds, so one that has been made can seem unstable, most of all where that element is among its competing phases. In our tests, the formation energies of CoSb, Co₂P, Zr₂Co, HfCo₂, FeGe, FeSi and Cr₃Si lay about 0.1 to 0.2 eV per atom above measured ones, but those of Pt's alloys with Cr or Fe (CrPt₃, FePt, FePt₃ and Fe₃Pt) lay about as far below.", "In our tests, without D4, r²SCAN made most magnetic metals' net moments too large, a few by over half. A weak moment can be several times too large, and even a large one may not be real.", "The dispersion term of r²SCAN+D4 can change abruptly with an atom's number of neighbours. As we scaled measured crystals' cells, this put steps of up to 39 meV per atom in the energies of some with Fe. We didn't check this crystal or its elements' references for such a step. One could make its cell and energy wrong."], "structure": {"cell": {"a": 4.489, "b": 6.841, "c": 11.788}, "sites": [["Fe", "4c", 0.0756, 0.25, 0.1271], ["Fe", "4c", 0.2519, 0.25, 0.9164], ["Fe", "4c", 0.2536, 0.25, 0.7043], ["Fe", "8d", 0.0719, 0.066, 0.311], ["Fe", "8d", 0.2501, 0.5656, 0.0209], ["C", "4c", 0.4717, 0.25, 0.0632], ["C", "8d", 0.0307, 0.0276, 0.8447]], "relaxed_in": "r²SCAN+D4", "starting_structure": "a calculated one from the Materials Project", "before_relaxation": {"space_group": "Pnma", "cell": {"a": 4.517, "b": 6.857, "c": 11.762}, "sites": [["Fe", "4c", 0.077, 0.25, 0.1279], ["Fe", "4c", 0.2754, 0.25, 0.9123], ["Fe", "4c", 0.3022, 0.25, 0.6994], ["Fe", "8d", 0.058, 0.0637, 0.309], ["Fe", "8d", 0.2476, 0.5663, 0.0162], ["C", "4c", 0.4674, 0.25, 0.0613], ["C", "8d", 0.0436, 0.0261, 0.8521]]}}, "values": {"volume_Å3_per_atom": 9.05, "density_g_per_cm3": 7.83, "formation_energy_eV_per_atom": 0.171, "band_gap_eV": 0.0, "magnetic_order": "ferromagnetic", "net_spin_moment_μB_per_formula_unit": 14.9, "largest_atomic_spin_moment_μB": 2.43}, "notes_on_the_results": {"notes": ["Relaxed Fe₇C₃: space group Pnma, 40 atoms in the primitive cell, 9.05 Å³ per atom, 7.83 g/cm³", "Neighbours: Fe1 and Fe4 have 3 C at 1.93 to 2.00 Å and 11 Fe at 2.51 to 2.69 Å. Fe2 has 3 C (1 at 1.99 and 2 at 2.00 Å) and 12 Fe at 2.49 to 2.69 Å. Fe3 has 4 C (2 at 2.05 and 2 at 2.46 Å, the nearest two 96° apart) and 11 Fe at 2.49 to 2.66 Å. Fe5 has 4 C (2 at 2.03 to 2.04 and 2 at 2.39 to 2.43 Å, the nearest two 147° apart) and 11 Fe at 2.47 to 2.69 Å. C1 and C2 have 8 Fe (6 at 1.93 to 2.05 and 2 at 2.39 to 2.46 Å).", "Formation energy: 0.171 eV per atom, from ferromagnetic bcc Fe (space group Im-3m) and graphite (space group P6_3/mmc).", "Magnetism: ferromagnetic, with a net moment of 14.90 μB per formula unit (μ₀M = 1.919 T). The moments within atomic spheres, whose radii are about 0.4 of each atom's shortest bond and so grow with it, are Fe1 1.88, Fe2 2.24, Fe3 2.43, Fe4 1.91, Fe5 2.36, C1 −0.13, C2 −0.14 μB.", "This is the lowest state found from 39 collinear starts. On the structure relaxed from parallel spins, rougher runs with fewer k-points give the states these energies in meV per Fe, by the share of pairs that are opposed: parallel, 0; none of Fe5–Fe5 at 2.47 Å, none of Fe2–Fe5 at 2.49 Å, none of Fe2–Fe3 at 2.50 Å, all of Fe1–Fe4 at 2.51 Å and none of Fe4–Fe5 at 2.61 Å, +68; all of Fe5–Fe5 at 2.47 Å, all of Fe2–Fe5 at 2.49 Å, all of Fe2–Fe3 at 2.50 Å, none of Fe1–Fe4 at 2.51 Å and half of Fe4–Fe5 at 2.61 Å, +79. With each relaxed and with the full k-points, the best other state lies 53 meV per Fe higher. The list leaves out further states, from +90 up.", "Band gap (r²SCAN+D4): none, so it is a metal. The density of states at the Fermi level, averaged over about 0.1 eV, is 0.46 per eV per atom. Its spin polarisation is 49%, in favour of the minority spin."]}, "run_times": {"this_calculation": ["The learned potential PET-OMat, first guess at the structure, which DFT may not use (40 atoms): 9 s on 4 vCPUs (AMD EPYC).", "r²SCAN+D4 single point, 44 runs: from 14 s (40 atoms, 120 k-points, light settings) to 3.1 min (40 atoms, 240 k-points, spin-polarised) on 16 vCPUs, summing to 39 min.", "r²SCAN+D4 relaxation, 3 runs (40 atoms, spin-polarised): from 2.3 min (112 k-points, 11 steps) to 3.0 min (112 k-points, 8 steps) on 16 vCPUs (AMD EPYC), summing to 8.1 min.", "r²SCAN+D4 relaxation, with its SCF unconverged (40 atoms, 112 k-points, spin-polarised, 2 steps): 9.0 min on 16 vCPUs (AMD EPYC).", "r²SCAN+D4 relaxation (40 atoms, 112 k-points, spin-polarised, 8 steps): 36 min on 32 vCPUs (AMD EPYC).", "r²SCAN+D4 single point with band energies (40 atoms, 240 k-points, bands at 130 k-points, spin-polarised): 1.8 min on 16 vCPUs (AMD EPYC).", "Together these used 34 vCPU-hours."]}}